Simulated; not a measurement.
{"property": "adsorption energy", "adsorbate": "YCp3", "adsorbate_name": "tris(cyclopentadienyl)yttrium", "adsorbate_formula": "C15H15Y", "surface": "α-cristobalite SiO₂(101) with 4.9 single silanols per nm²", "series": ["Adsorption of compounds of Y on α-cristobalite SiO₂(101) with 4.9 single silanols per nm², changing the ligands", "Adsorption of the compounds MCp3 on α-cristobalite SiO₂(101) with 4.9 single silanols per nm², changing the central atom M", "Adsorption of YCp3 on the metals, nitrides and oxides that meet in selective deposition, changing the surface"], "definition": "The energy of the slab with one adsorbate, less those of the relaxed clean slab and the free adsorbate, so that a negative one means binding. It has no zero-point, thermal or spin–orbit term.", "method": "Plane-wave PAW DFT, with a dipole correction and Gaussian smearing of 0.01 eV, extrapolated to none. r²SCAN+rVV10 relaxed the slabs at a cutoff of 570 eV with the Γ point. rev-vdW-DF2, RPBE-D3, HSE06-D3 and ωB97M-V are self-consistent single points on those structures, at 510 eV (570 for ωB97M-V). D3 is the dftd3 library's, with zero damping for RPBE and Becke–Johnson damping for HSE06. The free adsorbate is in a box, at Γ, relaxed from a conformer that the learned potential OrbMol chose. The DFT code's cutoffs are the middle of a smooth edge, and its single points have its search for lower electronic states. The slab's runs have no spin, and that with the adsorbate was tested for a magnetic state.", "slab": "The slab was cut from the bulk crystal, with two sheets of tetrahedra. Its lowest layers are held at the bulk's places, and their cut bonds are capped with H. Its top was annealed with the learned potential PET-MAD-S 1.6, and r²SCAN+rVV10 then chose among several forms. Its cell has 64 O, 32 Si and 16 H, and one adsorbate on one side, which is 0.61 per nm².", "search": "The learned potential PET-MAD with D3 and another learned potential proposed poses from 240 starts and 48 further moves. DFT took a few steps in 14 trials, and went on to relax 3. The search was for the whole molecule, and didn't look for its reactions, whose products may lie much lower. A further search with PET-MAD, from 80 more starts, let the molecule's ligands slip on its metal, and DFT's trials include its best whole poses. Starts were put in contact, so a barrier may lie between the gas and a structure here.", "known_errors": "Against 14 measured energies of small molecules on hydroxylated silica, r²SCAN+rVV10 failed our check. It missed them by 0.51 eV on average (95% of their mean), mostly binding too strongly, and changes between like cases by 0.30 eV (326%). The other methods' errors in the energies were 83% in rev-vdW-DF2, 78% in RPBE-D3, 101% in HSE06-D3 and 93% in ωB97M-V. All but one of those cases set a powder against the best site of a small patch of glass, which has deep hollows and strained Si. They leave out additions across a Si–O bond, by a rule made after the first results. On quartz, the one crystal, r²SCAN+rVV10's error was 5%. None of those adsorbates had Y. In 76 adsorptions of molecules on silicon and, less often, its oxide and nitride, mostly weak ones, the mean differences from our values corrected to CCSD(T) were 8% (0.05 eV) for r²SCAN+rVV10, 10% for rev-vdW-DF2, 12% for ωB97M-V, 15% for RPBE-D3 and 17% for HSE06-D3. In 70 random cases, two searches that were at least as thorough as this one differed by over 0.05 eV in five (by up to 1.2 eV, or about 50%), and in a sixth only one of them found a minimum with the molecule whole. So a lower structure is missed in a few per cent or more. In 25 cases, 1.3 to 2 times the area moved the energy by 0.02 eV on average (1%), and 0.19 at most. In 27 cases on nine crystalline faces, a slab half as thick again moved it by 0.01 eV on average (1%) and 0.08 at most, but on rutile TiO₂(110) the thickness moved it by up to 0.3 eV (12%).", "adsorption_energy_eV": {"r²SCAN+rVV10": -1.48, "rev-vdW-DF2": -1.29, "RPBE-D3": -1.17, "HSE06-D3": -1.5, "ωB97M-V": -1.53}, "agreement": "The 5 functionals agree on the sign. They span 0.36 eV, or 24% of r²SCAN+rVV10's value.", "log10_of_the_desorption_rate_per_s": {"about": "Only an estimate, which takes the binding energy for the barrier. Its prefactor of 1e16 per second is assumed, and could be off by two or three powers of ten. Each 0.1 eV of error in the energy is about another, and r²SCAN+rVV10 mostly binds too strongly, so the true rate is probably higher, and may lie outside the range. A reaction may come first.", "150 °C": {"r²SCAN+rVV10": -2, "range_over_the_functionals": [-2, 2]}, "300 °C": {"r²SCAN+rVV10": 3, "range_over_the_functionals": [3, 6]}}, "in_r²SCAN+rVV10": {"geometry": {"about": "A bond here is a distance within 0.4 Å of the sum of two covalent radii, or 0.3 Å with H.", "binding": "Its Y is bonded to 1 O of the surface.", "bonds_to_the_surface": {"adsorbate Y (which had bonds to 15 C) to surface O (which had bonds to 1 H and 1 Si)": {"ang": [2.48], "bond_index_ICOBI": [0.27]}}, "height_of_its_lowest_C_over_the_outermost_O_ang": 0.94, "its_most_changed_bonds_free_and_adsorbed_ang": {"Y–C": [[2.681, 2.783], [2.681, 2.759], [2.663, 2.733], [2.681, 2.734]], "C–C": [[1.409, 1.427], [1.418, 1.408], [1.418, 1.412], [1.418, 1.424]]}, "largest_move_in_the_slab_but_for_H_ang": {"O": 0.47}, "shortest_distance_to_its_periodic_images_ang": 6.18}, "parts_of_the_energy_eV": {"straining_the_slab": 0.21, "straining_the_adsorbate": 0.2, "between_its_periodic_images_without_the_slab": 0.0, "joining_the_two_in_those_shapes": -1.89}, "rVV10's_term_within_the_whole_eV": -0.59, "bader_charges_e": {"net_on_the_adsorbate's_atoms": 0.05, "at_its_closest_bonds_before_and_after": {"adsorbate Y (which had bonds to 15 C)": [1.96, 1.99], "surface O (which had bonds to 1 H and 1 Si)": [-1.45, -1.47]}}, "dipole_of_the_free_adsorbate_debye": 0.02, "shift_of_the_vacuum_level_on_adsorption_eV": 0.04, "structure": {"about": "In Å, from the slab's nearest atom, with z along the outward normal.", "cell_ang": [[12.857, 0.0, 0.0], [-2.052, 12.692, 0.0], [0.0, 0.0, 29.0]], "adsorbate": ["Y 0.99 1.65 2.18", "C 3.19 3.18 2.54", "C 3.06 3.03 1.14", "C 3.35 1.68 0.82", "C 3.68 1.01 2.02", "C 3.56 1.93 3.08", "H 3.04 4.09 3.10", "H 2.73 3.80 0.45", "H 3.33 1.24 -0.16", "H 3.95 -0.03 2.10", "H 3.75 1.73 4.12", "C 0.25 0.15 4.26", "C 1.46 -0.43 3.80", "C 1.21 -1.03 2.55", "C -0.17 -0.85 2.26", "C -0.76 -0.13 3.31", "H 0.11 0.67 5.20", "H 2.40 -0.41 4.31", "H 1.93 -1.55 1.95", "H -0.70 -1.27 1.41", "H -1.80 0.15 3.38", "C -1.14 2.95 3.19", "C -1.39 2.78 1.82", "C -0.51 3.65 1.11", "C 0.28 4.33 2.05", "C -0.08 3.88 3.33", "H -1.64 2.45 4.00", "H -2.10 2.08 1.39", "H -0.46 3.78 0.04", "H 1.04 5.06 1.81", "H 0.33 4.23 4.27"], "nearest_atoms_of_the_slab": ["H 0.00 0.00 0.00", "H -2.83 4.02 0.54", "H 5.07 3.42 0.20", "H 1.28 -2.52 -0.15", "H -3.78 1.44 -0.31", "O 0.35 0.90 -0.09", "O -1.04 2.33 -1.91", "O 0.40 -2.51 -0.54", "O 1.56 2.61 -1.57", "O 4.07 2.64 -2.39", "O -3.43 0.56 -0.48", "O 2.70 -0.77 -1.95", "O 3.64 -2.32 -0.14", "O 2.79 4.89 -2.14", "O -3.56 4.01 -0.10", "Si 0.34 1.56 -1.60", "O -2.10 5.75 -1.50", "O 5.28 -0.65 -1.49", "Si 2.63 3.33 -2.54", "O 5.62 3.80 -0.51", "O 2.21 6.89 -0.50", "H 3.13 6.90 -0.20", "O 0.40 5.92 -2.21", "H 4.06 -3.16 0.08", "Si 4.01 -1.64 -1.57", "Si 5.58 3.07 -1.95", "Si -3.36 4.73 -1.53", "Si 1.96 6.26 -1.98"]}}, "orbital_levels_from_the_vacuum_eV": {"about": "A thin slab's edges differ from a thick crystal's, and may be those of either face. An empty level within 1.2 eV of the vacuum is left out.", "r²SCAN+rVV10": {"clean_slab_over_the_whole_zone": {"highest_filled": -8.31, "lowest_empty": -1.59}, "free_adsorbate": {"highest_filled": -4.81, "lowest_empty": -2.02}, "with_the_adsorbate_on_the_mesh": {"highest_filled": -4.92, "lowest_empty": -1.54, "shares_of_those_on_the_adsorbate": [0.99, 0.09]}}, "HSE06": {"clean_slab_over_the_whole_zone": {"highest_filled": -9.17, "lowest_empty": -1.4}, "free_adsorbate": {"highest_filled": -5.2, "lowest_empty": -1.71}, "with_the_adsorbate_on_the_mesh": {"highest_filled": -5.29, "lowest_empty": -1.3, "shares_of_those_on_the_adsorbate": [0.99, 0.13]}}}, "runs_below": "They are those on the slab with its adsorbate, and any that ran out of memory. The references' had like inputs, and are left out with their warnings. The first steps were stopped after six on purpose, which the DFT code can call a failure.", "run_times": ["relaxations with a learned potential, and not DFT (143 atoms): 61 s on one shared H100.", "search for poses with the learned potential PET-MAD-S 1.6.0 and D3, 2 runs (143 atoms): 1,544 to 2,168 s each on 16 vCPUs (AMD EPYC).", "r²SCAN+rVV10 first steps from several poses in the DFT code, 4 runs (143 atoms): 267 to 461 s each on 8 vCPUs (AMD EPYC).", "r²SCAN+rVV10 relaxation, 3 runs (143 atoms): 157 to 295 s each on 8 vCPUs (AMD EPYC).", "run in the DFT code that needed more memory, 2 runs: 175 to 184 s each on 8 vCPUs (AMD EPYC).", "r²SCAN+rVV10 single point, 2 runs (143 atoms): 114 to 205 s each on 16 vCPUs (AMD EPYC).", "rev-vdW-DF2 and RPBE single points (143 atoms): 70 s on 8 vCPUs (AMD EPYC).", "HSE06 single point (143 atoms): 22 s on one H200.", "ωB97M-V single point (143 atoms): 31 s on one H200."]}